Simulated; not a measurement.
{"formula": "Li2MnGeO4", "space_group": "Pmn2_1", "property": "Bader charges", "method": {"name": "r²SCAN+U (U = 1.7 eV on Mn), with Bader's analysis of the density", "program": "our DFT code", "known_error": "In our tests on over 100 crystals, our DFT code's and VASP's mean charges of an element differed by 0.01 e in the median, and by about 0.3 e at most, in perchlorates, where our DFT code's match a calculation with all the electrons."}, "notes": ["A Bader charge is not an oxidation state: in a salt it's usually smaller, and in an alloy it also counts how the atoms share the space.", "Our own script averages the atoms' charges, and gives any maximum of the density on a bond between two like atoms of a non-metal or metalloid to those atoms.", "The remaining notes are on the crystal's structure and ground state.", "In our tests on oxides of divalent Mn or Ni, the gap in r²SCAN with a U was mostly too narrow, by up to 1.8 eV.", "r²SCAN+U can choose the wrong magnetic order, or give one to a crystal that really has none."], "values": {"mean_charges_e": {"Li": 0.89, "Mn": 1.48, "Ge": 2.42, "O": -1.42}, "mean_basin_volumes_Å3": {"Li": 3.0, "Mn": 12.0, "Ge": 7.8, "O": 15.8}}, "structure": {"cell": {"a": 6.464, "b": 5.446, "c": 5.057}, "sites": [["Li", "4b", 0.2497, 0.1691, 0], ["Mn", "2a", 0, 0.3235, 0.4977], ["Ge", "2a", 0, 0.6779, 0.0062], ["O", "2a", 0, 0.3666, 0.9061], ["O", "2a", 0, 0.6819, 0.3548], ["O", "4b", 0.2224, 0.8281, 0.8874]], "relaxed_in": "r²SCAN+U (U = 1.7 eV on Mn)", "starting_structure": "a calculated one from the Materials Project"}, "ground_state": {"method": "r²SCAN+U", "program": "our DFT code", "energy_above_hull_meV_per_atom": 0, "magnetic_order": "antiferromagnetic"}, "run_times": {"this_property": ["Our DFT code, r²SCAN+U single point with Bader charges (32 atoms, 5×5×5 k-mesh, spin-polarised): 28 s on 16 vCPUs (AMD EPYC)."]}}